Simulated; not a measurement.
{"formula": "LaYIrGa", "space_group": "Amm2", "property": "Bader charges", "method": {"name": "r²SCAN, with Bader's analysis of the density", "program": "our DFT code", "known_error": "In our tests on over 100 crystals, our DFT code's and VASP's mean charges of an element differed by 0.01 e in the median, and by about 0.3 e at most, in perchlorates, where our DFT code's match a calculation with all the electrons."}, "notes": ["A Bader charge is not an oxidation state: in a salt it's usually smaller, and in an alloy it also counts how the atoms share the space.", "Our own script averages the atoms' charges, and gives any maximum of the density on a bond between two like atoms of a non-metal or metalloid to those atoms.", "Electrons between the atoms, as in an electride, count as an atom's unless the density has a maximum there.", "The values leave out spin–orbit coupling."], "structure": {"cell": {"a": 4.387, "b": 4.295, "c": 10.291}, "sites": [["La", "2a", 0, 0, 0], ["Y", "2b", 0.5, 0, 0.2877], ["Ir", "2a", 0, 0, 0.7269], ["Ga", "2b", 0.5, 0, 0.5905]], "relaxed_in": "r²SCAN", "starting_structure": "a calculated one from the Alexandria database"}, "values": {"mean_charges_e": {"La": 1.29, "Y": 1.61, "Ir": -1.97, "Ga": -0.92}, "mean_basin_volumes_Å3": {"La": 23.7, "Y": 17.2, "Ir": 31.5, "Ga": 24.5}}, "ground_state": {"method": "r²SCAN", "program": "our DFT code", "energy_above_hull_meV_per_atom": 76, "magnetic_order": "none"}, "run_times": {"this_property": ["Our DFT code, r²SCAN single point with Bader charges (4 atoms, 2,304 k-points): 48 s on 4 vCPUs (AMD EPYC)."]}}